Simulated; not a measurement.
{"formula": "La2ScAlO6", "space_group": "P2_1/c", "property": "self-trapping of a carrier as a small polaron", "of": {"carrier": "hole"}, "method": {"name": "r²SCAN supercell at one k-point, searched from several distortions in PBEsol, with the carrier's self-interaction avoided by taking its energy from an orbital of the distorted, neutral cell and its forces from a run with a twentieth of it, and corrected for the cell's size", "program": "VASP 6.6.1, with our DFT code for the permittivities, and pydefect 0.10.1 for the correction", "known_error": "In 34 cases in oxides and halides, of which only three were free holes, it agreed with measurement on whether a carrier traps itself."}, "notes": ["The supercell has 80 atoms, and its images lie 11.1 Å apart. In that cell, at one mean-value k-point, away from Γ, VASP relaxed five starting distortions with PBEsol, and then with r²SCAN the two lowest that stayed localised. In r²SCAN, at that k-point, the undistorted cell's highest filled orbital is 94% on O, counting only what lies within spheres about the atoms. The hole's level is the energy of the highest filled orbital of the distorted, neutral cell.", "The remaining notes are on the crystal's structure and ground state.", "The gap in r²SCAN is typically 20 to 30% too narrow, by our tests."], "values": {"trapping_energy_eV": null}, "structure": {"cell": {"a": 5.555, "b": 5.548, "c": 9.593, "beta": 125.12}, "sites": [["La", "4e", 0.257, 0.0227, 0.7509], ["Sc", "2a", 0, 0, 0], ["Al", "2d", 0.5, 0, 0.5], ["O", "4e", 0.1869, 0.0118, 0.2605], ["O", "4e", 0.2743, 0.7136, 0.0391], ["O", "4e", 0.3273, 0.2322, 0.0394]], "relaxed_in": "r²SCAN", "starting_structure": "a calculated one from the Alexandria database"}, "ground_state": {"method": "r²SCAN", "program": "our DFT code", "energy_above_hull_meV_per_atom": 17, "magnetic_order": "none"}, "notes_on_the_results": {"notes": ["Self-trapping energy: not settled, since not every starting structure's relaxation finished, and one that didn't might have led to the lowest state. Another starting structure left the hole on a pair of O that were 2.72 Å apart, where it gains 0.32 eV over a free one at the valence-band top, so by this method the trapping energy is at least that.", "In that state its level lies 1.29 eV above the valence-band top. These numbers, and the structure below, are only for information and may be wrong.", "The carrier is shared by two O, which close from 2.72 to 2.46 Å and hold 44% and 29% of its orbital.", "These energies already include pydefect's correction for the cell's small size, mostly for the ions' polarisation beyond it. It lowers the hole's energy by 0.35 eV and deepens its level by 0.70 eV, but those parts depend on the supercell. The correction uses a high-frequency permittivity of 4.5 to 4.6 by axis, and a static permittivity of 26 to 30 by axis."]}, "run_times": {"this_property": ["Our DFT code, r²SCAN single point (20 atoms, 36 k-points): 9 s on 4 vCPUs (Intel Xeon).", "Our DFT code, r²SCAN DFPT Γ-point phonons, permittivity and Born charges with their ground state (20 atoms, 36 k-points, further k-points of its own for the field's response): 44 s on 16 vCPUs (AMD EPYC).", "pydefect, finite-size charge corrections, 6 runs: 2 to 3 s each on 4 vCPUs (AMD EPYC), summing to 13 s."]}}